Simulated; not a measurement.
{"formula": "InSeF", "space_group": "C2/m", "property": "refractive index and optical absorption", "method": {"name": "r²SCAN+rVV10 by independent particles, moved to HSE06's gap, without excitons, local fields, phonons or spin–orbit coupling", "program": "dft", "known_error": "In our tests on 54 crystals with direct gaps over 1.2 eV, it missed the refractive index measured below the gap by 3% on average, while Abbe numbers were about a quarter too high, and absorption near the edge was often only half the measured."}, "notes": ["Local fields would lower the index and the absorption most for light polarised perpendicular to its layers. In our tests on four layered semiconductors, that index less the one within the layers was 0.2 to 0.6 too high, so a large birefringence may be half the real one, and a small one many times too small or of the wrong sign.", "The onsets share the error of HSE06's gap. In our tests on 150 semiconductors to which it gave 1 to 4 eV, HSE06 missed the measured gap by 0.3 eV on average, and was up to about 1 eV too narrow in ionic ones.", "The remaining notes are on the crystal's structure and ground state.", "The gap in r²SCAN+rVV10 is typically 20 to 30% too narrow, by our tests."], "structure": {"cell": {"a": 12.078, "b": 3.847, "c": 5.948, "beta": 113.59}, "sites": [["In", "4i", 0.227, 0, 0.2445], ["Se", "4i", 0.4064, 0, 0.6829], ["F", "4i", 0.1838, 0, 0.8629]], "relaxed_in": "r²SCAN+rVV10", "starting_structure": "a calculated one from the Alexandria database"}, "values": {"refractive_index_at_long_wavelengths": 2.3, "electronic_permittivity": 5.31, "refractive_index_at_589_nm": 2.48, "refractive_index_at_589_nm_by_polarisation": {"at 24° from c": 2.24, "along b": 2.56, "at 47° from a": 2.63}, "birefringence_at_long_wavelengths": 0.275, "birefringence_at_589_nm": 0.393, "abbe_number": null, "onset_of_direct_absorption_at_1_per_μm_eV": 2.36, "onset_above_band_gap_eV": 0.5, "onset_of_direct_absorption_at_10_per_μm_eV": 3.52, "direct_absorption_at_589_nm_per_μm": 0, "efficiency_of_an_ideal_solar_cell_0.5_μm_thick_by_direct_absorption_percent": 11.5}, "ground_state": {"method": "r²SCAN+rVV10", "program": "dft", "energy_above_hull_meV_per_atom": 38, "magnetic_order": "none"}, "notes_on_the_results": {"notes": ["Every transition is moved up by 0.52 eV, which makes the least direct gap 2.24 eV, as in HSE06. The band gap in HSE06 is 1.86 eV, and without phonons nothing is absorbed between the two.", "The transition across r²SCAN+rVV10's least direct gap, at Γ, is allowed: its Kane energy 2|p|²/m is 1.44 eV, as a mean over polarisations.", "Some polarisation reaches 1 per μm at 2.26 eV, and at 3.10 eV all of them do, a spread of 0.84 eV. The first polarisation lies along b and the last at 12° from c, 90° apart.", "Up to 9 eV, the mean ε₂, smoothed, has peaks of 7.8 at 4.7 eV and 7.2 at 7.2 eV.", "The mean index rises by 0.1861 from 656 to 486 nm, for an Abbe number of 8.0, which doesn't count, since the crystal absorbs at or near those wavelengths.", "Sunlight (AM1.5G) offers 17.9 mA/cm² above the band gap of 1.86 eV, of which a film 500 nm thick on a mirror, with no reflection at its front, absorbs 8.1 by direct transitions. With only the radiative loss of a perfect absorber with that gap, a film's efficiency would be 11.5%. With so indirect a gap a real film also absorbs with a phonon's help, as silicon does, and could be far more efficient.", "The remaining notes are on the crystal's structure and ground state.", "The crystal's relaxation began in space group P-1 with 6 atoms in the primitive cell, and ended within 0.03 Å of the higher symmetry of space group C2/m."]}, "run_times": {"this_property": ["HSE06 single point with band energies (6 atoms, 140 k-points, bands at 3 k-points): 20 s on 16 vCPUs (AMD EPYC).", "r²SCAN+rVV10 single point with independent-particle optics, 2 runs (6 atoms, 144 k-points): 21 s (1 k-point for the optics, 11 empty bands) and 6.8 min (25 empty bands) on 4 vCPUs (AMD EPYC).", "Together these used 34 vCPU-minutes."]}}